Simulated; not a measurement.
{"formula": "Y6SnTe3Se2", "space_group": "C2/m", "property": "optical response and colour of a metal", "method": {"name": "r²SCAN+rVV10", "program": "dft", "known_error": "In our tests on 21 metals, its reflectance near 633 nm missed the measured one by 4 percentage points in the median, but by 19 to 28 in copper, TiN and AuAl₂, and in an earlier test by 38 in VN."}, "notes": ["The spectrum is that of independent particles, without local fields or spin–orbit coupling. The free electrons' damping isn't calculated, but taken as 0.1 eV. The transitions between bands are smeared by 0.1 eV, and their lifetimes, which would smooth peaks and dips, are left out.", "A reflectance is a flat surface's at normal incidence, and the colour is that of its mirror reflection in daylight. They and ε are means over polarisations. The film is free-standing and has that mean ε, and the sunlight is AM1.5G. The sphere is far smaller than the wavelength, and a value for a range is a mean over photon energy. The dip is the lowest clear local minimum from 390 to 750 nm, and its place is only rough.", "The lowest plasmon is taken as the first energy at which ε₁ rises through zero with an ε₂ under 2, or under 5 if that zero is sharp. The strongest peak of energy loss can lie far higher. Over 8 eV ε₁ often grazes zero, so the plasmon can be many eV wide, and another zero could have counted. Its energy hasn't been tested against measurement."], "values": {"unscreened_plasma_energy_of_free_electrons_eV": 3.68, "least_unscreened_plasma_energy_over_polarisations_eV": 3.07, "polarisation_of_plasmon_and_onset": "in the direction in which the crystal conducts best", "lowest_plasmon_eV": 16.08, "interband_onset_eV": null, "reflectance_percent": {"450 nm": 29, "550 nm": 30, "633 nm": 28, "650 nm": 27}, "permittivity_at_633_nm": {"ε1": 3.4, "ε2": 6.3}, "dip_in_reflectance": {"wavelength_nm": 700, "reflectance_percent": 25}, "interband_ε2": {"0.5 eV": 23, "0.75 eV": 9.0, "1 eV": 16, "1.25 eV": 7.9, "1.5 eV": 5.2, "2 eV": 6.3, "3 eV": 5.9, "5 eV": 8.4}, "colour_CIELAB": {"L*": 61, "a*": -3, "b*": 0, "C*": 3}, "sunlight_absorbed_by_an_opaque_piece_percent": 55, "daylight_through_a_10_nm_film_percent": 51, "width_of_hyperbolic_range_eV": 0.0, "absorption_of_a_small_sphere_in_water_um2_per_um3": {"400 to 700 nm": 19, "700 to 1350 nm": 17}, "mean_interband_ε2_from_800_to_2500_nm": 11}, "structure": {"cell": {"a": 7.337, "b": 12.687, "c": 7.479, "beta": 109.03}, "sites": [["Y", "4i", 0.2659, 0, 0.7763], ["Y", "8j", 0.2455, 0.1699, 0.226], ["Sn", "2a", 0, 0, 0], ["Te", "2d", 0, 0.5, 0.5], ["Te", "4h", 0, 0.1644, 0.5], ["Se", "4g", 0, 0.3329, 0]], "relaxed_in": "r²SCAN+rVV10", "starting_structure": "a calculated one from the Alexandria database"}, "ground_state": {"method": "r²SCAN+rVV10", "program": "dft", "energy_above_hull_meV_per_atom": 24, "magnetic_order": "none"}, "notes_on_the_results": {"notes": ["The free electrons' plasma energy is 3.68 eV (4.0 at 3° from a, 3.9 along b and 3.1 nearly perpendicular to the ab plane). The plasmon is given for light polarised in the direction in which the crystal conducts best. That polarisation's ε₁ first rises through zero at 1.61 eV, but with an ε₂ of 3.4 that is too damped to count as a plasmon. With such a loss a zero counts only if its width is under a fifth of its energy, and this one's width is 0.39 eV. The lowest zero that is sharp, or has little loss, is the plasmon at 16.08 eV.", "Up to 8 eV, the mean ε₂ of the transitions between bands has local peaks of 16 at 1.0 eV, 7.1 at 2.4 eV and 8.5 at 4.8 eV. For light polarised in the direction in which the crystal conducts best, the ε₂ of the transitions between bands is already over 1 at 0.3 eV, the lowest energy that is looked at, so no onset is given. A clear window, in which it stays under 1 just above the plasmon, is looked for only where the plasmon lies under 5 eV.", "At 633 nm, by axis, ε is 2.6 + 8.6i at 31° from c, 3.8 + 5.2i at 12° from a and 3.9 + 5.0i along b. Depending on the polarisation, the reflectance runs from 24 to 35%, a contrast of 11 points.", "Between 0.5 and 5 eV, a small sphere of it in water absorbs with its most prominent peak at 1.46 eV, where its cross-section for each volume is 35 μm² per μm³ and ε is −3.1 + 3.4i for the polarisation that absorbs most. The sphere's plasmon needs ε₁ near −3.5 and a small ε₂.", "From 6.37 eV to 6.95 eV, ε₁ is negative for one polarisation and positive for another, and that is the widest of several such stretches. But to count as hyperbolic it has to be larger in size than ε₂ in both, and no such range is 0.05 eV wide. Within that stretch it comes nearest at 6.57 eV, where ε is −0.29 + 7.4i along c and 0.28 + 6.9i along b."]}, "run_times": {"this_property": ["r²SCAN+rVV10 single point with independent-particle optics (12 atoms, 192 k-points, 202 bands, k·p interpolation between the k-points): 82 s on 16 vCPUs (AMD EPYC)."]}}